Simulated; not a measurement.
{"material": "Co(0001) on Al-ended Ti₂AlN(0001) (211 MAX structure)", "family": "metal films on ceramics with which they would react", "design": {"metal": "Co(0001)", "substrate": "Ti2AlN(0001):Al"}, "interface": "Co(0001) on Al-ended Ti₂AlN(0001) (211 MAX structure)", "metal_structure": "hcp", "model": "A clean film on a clean face, at 0 K. It is strained to a common cell with at least six of its atoms to a layer, and never to a smaller one or a multiple of that, even where the two lattices match, so it usually meets the face at many different sites. The work of adhesion is the work to part them, or twice the metal's surface energy if that is less. The contact angle follows from it by the Young–Dupré equation.", "method": "r²SCAN+rVV10 with PAW at 450 eV, in the DFT code. The learned potential PET-MAD searched for the face's reconstruction and the film's placing, and DFT relaxed the lowest that it found, with the ceramic's lower half held and the film's outer layers rigid. There is no dipole correction. Each material's crystal and surface energy, and an insulator's band edges, were calculated once beforehand, and aren't among this design's timed runs.", "check_against_measurements": {"summary": "This method failed its check. On 45 pairs that would react, changes in the work of adhesion were 1.3 J/m² from those of liquid drops, mostly read at second hand, where 0.45 was allowed and predicting none gives 0.94. Under half of the large changes had the right sign. The drops' works were divided by 0.78, for temperature. A real drop lies on the products of its reaction, while this film lies on the unreacted crystal. The angle was not scored, and the height and any barrier are unchecked.", "properties": {}}, "warnings": ["This face's ending names its highest atoms, or an ionic crystal's highest cation, which needn't make up its whole outer plane.", "The pair was screened for reactions by a potential with no spin, which can miss this metal's."], "work_of_adhesion_J_per_m2": 3.93, "work_to_part_J_per_m2": 3.93, "work_to_part_before_sides_relax_J_per_m2": 4.12, "work_to_part_by_PET_MAD_J_per_m2": 4.53, "contact_angle_degrees": 57, "metal_surface_energy_J_per_m2": 2.55, "ceramic_surface_energy_mean_of_both_faces_J_per_m2": 2.55, "first_layer_above_highest_ceramic_atom_angstrom": 2.08, "first_layer_to_nearest_ceramic_atom": {"Co–Al": {"least_angstrom": 2.34, "mean_angstrom": 2.44}, "Co–Ti": {"least_angstrom": 4.29, "mean_angstrom": 4.46}, "Co–N": {"least_angstrom": 5.45, "mean_angstrom": 5.61}}, "in_the_top_angstrom_of_a_cell_of_the_bare_face": "1 Al", "area_angstrom2": 68.8, "film_principal_strains": [0.003, 0.003], "angle_as_laid_between_film_shortest_in_plane_bond_and_face_shortest_repeat_degrees": 13.9, "k_mesh": [3, 3, 1], "crystals": ["Ti₂AlN is indexed in P63/mmc, with a = 2.971 Å, c = 13.601 Å, as DFT relaxed it. It started from the Materials Project's entry mp-4978, which PET-MAD relaxed first."], "structure_relaxed_by_PET_MAD": {"cell_angstrom": [[8.913, 0.0, 0.0], [4.456, 7.719, 0.0], [0.0, 0.0, 30.263]], "elements": ["Al", "Al", "Al", "Al", "Al", "Al", "Al", "Al", "Al", "Ti", "Ti", "Ti", "Ti", "Ti", "Ti", "Ti", "Ti", "Ti", "N", "N", "N", "N", "N", "N", "N", "N", "N", "Ti", "Ti", "Ti", "Ti", "Ti", "Ti", "Ti", "Ti", "Ti", "Al", "Al", "Al", "Al", "Al", "Al", "Al", "Al", "Al", "Ti", "Ti", "Ti", "Ti", "Ti", "Ti", "Ti", "Ti", "Ti", "N", "N", "N", "N", "N", "N", "N", "N", "N", "Ti", "Ti", "Ti", "Ti", "Ti", "Ti", "Ti", "Ti", "Ti", "Co", "Co", "Co", "Co", "Co", "Co", "Co", "Co", "Co", "Co", "Co", "Co", "Co", "Co", "Co", "Co", "Co", "Co", "Co", "Co", "Co", "Co", "Co", "Co", "Co", "Co", "Co", "Co", "Co", "Co", "Co", "Co", "Co", "Co", "Co", "Co", "Co", "Co", "Co", "Co", "Co", "Co", "Co", "Co", "Co", "Co", "Co", "Co", "Co", "Co", "Co", "Co"], "positions_angstrom": [[4.466, 6.304, 16.901], [1.636, 0.916, 16.905], [2.854, 3.512, 16.904], [7.704, 5.848, 16.908], [4.469, 0.749, 16.864], [5.683, 3.297, 16.91], [10.51, 6.049, 16.859], [7.334, 0.907, 16.858], [8.92, 3.262, 16.903], [5.965, 6.862, 14.606], [2.98, 1.721, 14.586], [4.443, 4.301, 14.605], [8.924, 6.852, 14.57], [5.932, 1.709, 14.569], [7.423, 4.265, 14.608], [11.888, 6.87, 14.566], [8.919, 1.699, 14.586], [10.389, 4.287, 14.585], [0.012, -0.005, 13.428], [1.486, 2.57, 13.432], [2.966, 5.147, 13.43], [2.978, 0.002, 13.432], [4.454, 2.58, 13.43], [5.943, 5.143, 13.456], [5.943, -0.002, 13.41], [7.429, 2.563, 13.433], [8.907, 5.136, 13.431], [4.464, 5.997, 12.274], [1.49, 0.853, 12.27], [2.971, 3.43, 12.27], [7.424, 5.995, 12.275], [4.454, 0.857, 12.261], [5.942, 3.433, 12.275], [10.397, 5.996, 12.261], [7.432, 0.855, 12.26], [8.91, 3.425, 12.27], [5.942, 6.861, 10.035], [2.971, 1.715, 10.035], [4.456, 4.288, 10.035], [8.913, 6.861, 10.035], [5.942, 1.715, 10.035], [7.427, 4.288, 10.035], [11.884, 6.861, 10.035], [8.913, 1.715, 10.035], [10.398, 4.288, 10.035], [4.454, 6.005, 7.791], [1.484, 0.859, 7.791], [2.969, 3.432, 7.791], [7.425, 6.005, 7.791], [4.454, 0.859, 7.791], [5.94, 3.432, 7.791], [10.396, 6.005, 7.791], [7.425, 0.859, 7.791], [8.911, 3.432, 7.791], [8.911, 0.002, 6.629], [10.396, 2.575, 6.629], [11.882, 5.148, 6.629], [2.969, 0.002, 6.629], [4.454, 2.575, 6.629], [5.94, 5.148, 6.629], [5.94, 0.002, 6.629], [7.425, 2.575, 6.629], [8.911, 5.148, 6.629], [5.94, 6.863, 5.5], [2.969, 1.717, 5.5], [4.454, 4.29, 5.5], [8.911, 6.863, 5.5], [5.94, 1.717, 5.5], [7.426, 4.29, 5.5], [11.882, 6.863, 5.5], [8.911, 1.717, 5.5], [10.396, 4.29, 5.5], [9.324, 6.744, 18.81], [11.785, 7.214, 18.802], [12.503, 9.693, 18.886], [13.137, 12.136, 18.91], [14.123, 7.81, 18.905], [14.876, 10.259, 18.812], [15.572, 12.603, 18.883], [16.549, 8.475, 18.889], [17.367, 10.818, 18.9], [17.97, 13.144, 19.013], [19.064, 9.106, 18.811], [19.742, 11.482, 19.035], [15.837, 6.127, 19.036], [14.207, 13.057, 20.807], [12.113, 5.889, 20.821], [12.791, 8.273, 20.805], [13.527, 10.674, 20.806], [14.486, 6.502, 20.873], [15.191, 8.877, 20.806], [15.915, 11.219, 20.804], [16.934, 7.116, 20.829], [17.637, 9.437, 20.806], [18.315, 11.793, 20.872], [10.423, 7.683, 20.772], [11.132, 10.038, 20.83], [20.738, 12.465, 20.879], [9.394, 6.693, 22.76], [11.794, 7.286, 22.76], [12.479, 9.661, 22.76], [13.165, 12.036, 22.76], [14.193, 7.88, 22.76], [14.879, 10.255, 22.76], [15.564, 12.63, 22.76], [16.593, 8.474, 22.76], [17.278, 10.849, 22.76], [17.964, 13.224, 22.76], [18.992, 9.068, 22.76], [19.678, 11.443, 22.76], [15.907, 6.099, 22.76], [14.193, 13.026, 24.763], [12.136, 5.901, 24.763], [12.822, 8.276, 24.763], [13.508, 10.651, 24.763], [14.536, 6.495, 24.763], [15.222, 8.87, 24.763], [15.907, 11.245, 24.763], [16.936, 7.088, 24.763], [17.621, 9.463, 24.763], [18.307, 11.838, 24.763], [10.422, 7.682, 24.763], [11.108, 10.057, 24.763], [20.706, 12.432, 24.763]]}, "structure_relaxed_by_DFT": {"cell_angstrom": [[8.913, 0.0, 0.0], [4.456, 7.719, 0.0], [0.0, 0.0, 30.263]], "elements": ["Al", "Al", "Al", "Al", "Al", "Al", "Al", "Al", "Al", "Ti", "Ti", "Ti", "Ti", "Ti", "Ti", "Ti", "Ti", "Ti", "N", "N", "N", "N", "N", "N", "N", "N", "N", "Ti", "Ti", "Ti", "Ti", "Ti", "Ti", "Ti", "Ti", "Ti", "Al", "Al", "Al", "Al", "Al", "Al", "Al", "Al", "Al", "Ti", "Ti", "Ti", "Ti", "Ti", "Ti", "Ti", "Ti", "Ti", "N", "N", "N", "N", "N", "N", "N", "N", "N", "Ti", "Ti", "Ti", "Ti", "Ti", "Ti", "Ti", "Ti", "Ti", "Co", "Co", "Co", "Co", "Co", "Co", "Co", "Co", "Co", "Co", "Co", "Co", "Co", "Co", "Co", "Co", "Co", "Co", "Co", "Co", "Co", "Co", "Co", "Co", "Co", "Co", "Co", "Co", "Co", "Co", "Co", "Co", "Co", "Co", "Co", "Co", "Co", "Co", "Co", "Co", "Co", "Co", "Co", "Co", "Co", "Co", "Co", "Co", "Co", "Co", "Co", "Co"], "positions_angstrom": [[4.464, 6.248, 16.855], [1.592, 0.911, 16.841], [2.878, 3.492, 16.841], [7.647, 5.877, 16.859], [4.465, 0.778, 16.818], [5.727, 3.323, 16.856], [10.479, 6.037, 16.817], [7.356, 0.894, 16.817], [8.909, 3.303, 16.842], [5.961, 6.864, 14.611], [2.981, 1.722, 14.588], [4.445, 4.301, 14.61], [8.925, 6.857, 14.58], [5.935, 1.708, 14.579], [7.423, 4.27, 14.613], [11.883, 6.87, 14.578], [8.916, 1.702, 14.588], [10.389, 4.29, 14.589], [0.01, -0.005, 13.43], [1.486, 2.572, 13.432], [2.968, 5.149, 13.432], [2.977, -0.0, 13.434], [4.456, 2.582, 13.431], [5.943, 5.145, 13.451], [5.943, -0.001, 13.414], [7.426, 2.567, 13.433], [8.906, 5.139, 13.432], [4.462, 6.002, 12.266], [1.489, 0.856, 12.26], [2.971, 3.432, 12.26], [7.425, 5.999, 12.268], [4.455, 0.859, 12.254], [5.941, 3.434, 12.267], [10.398, 6.0, 12.254], [7.431, 0.858, 12.254], [8.911, 3.428, 12.261], [5.942, 6.861, 10.035], [2.971, 1.715, 10.035], [4.456, 4.288, 10.035], [8.913, 6.861, 10.035], [5.942, 1.715, 10.035], [7.427, 4.288, 10.035], [11.884, 6.861, 10.035], [8.913, 1.715, 10.035], [10.398, 4.288, 10.035], [4.454, 6.005, 7.791], [1.484, 0.859, 7.791], [2.969, 3.432, 7.791], [7.425, 6.005, 7.791], [4.454, 0.859, 7.791], [5.94, 3.432, 7.791], [10.396, 6.005, 7.791], [7.425, 0.859, 7.791], [8.911, 3.432, 7.791], [8.911, 0.002, 6.629], [10.396, 2.575, 6.629], [11.882, 5.148, 6.629], [2.969, 0.002, 6.629], [4.454, 2.575, 6.629], [5.94, 5.148, 6.629], [5.94, 0.002, 6.629], [7.425, 2.575, 6.629], [8.911, 5.148, 6.629], [5.94, 6.863, 5.5], [2.969, 1.717, 5.5], [4.454, 4.29, 5.5], [8.911, 6.863, 5.5], [5.94, 1.717, 5.5], [7.426, 4.29, 5.5], [11.882, 6.863, 5.5], [8.911, 1.717, 5.5], [10.396, 4.29, 5.5], [9.304, 6.768, 18.856], [11.786, 7.2, 18.85], [12.549, 9.69, 18.912], [13.139, 12.158, 18.946], [14.119, 7.81, 18.941], [14.877, 10.27, 18.885], [15.546, 12.583, 18.911], [16.536, 8.529, 18.914], [17.378, 10.828, 18.937], [17.957, 13.109, 19.041], [19.082, 9.128, 18.854], [19.793, 11.503, 19.049], [15.807, 6.172, 19.058], [14.21, 13.068, 20.88], [12.115, 5.91, 20.897], [12.79, 8.285, 20.878], [13.512, 10.691, 20.884], [14.493, 6.505, 20.971], [15.193, 8.872, 20.884], [15.93, 11.24, 20.882], [16.945, 7.122, 20.904], [17.638, 9.446, 20.877], [18.327, 11.812, 20.966], [10.424, 7.694, 20.832], [11.123, 10.046, 20.902], [20.729, 12.477, 20.973], [9.394, 6.702, 22.957], [11.794, 7.296, 22.957], [12.48, 9.671, 22.957], [13.165, 12.046, 22.957], [14.194, 7.89, 22.957], [14.879, 10.265, 22.957], [15.565, 12.64, 22.957], [16.593, 8.484, 22.957], [17.279, 10.859, 22.957], [17.964, 13.234, 22.957], [18.993, 9.077, 22.957], [19.678, 11.452, 22.957], [15.908, 6.109, 22.957], [14.194, 13.036, 24.961], [12.137, 5.911, 24.961], [12.822, 8.286, 24.961], [13.508, 10.661, 24.961], [14.536, 6.504, 24.961], [15.222, 8.879, 24.961], [15.908, 11.254, 24.961], [16.936, 7.098, 24.961], [17.622, 9.473, 24.961], [18.307, 11.848, 24.961], [10.423, 7.692, 24.961], [11.108, 10.067, 24.961], [20.707, 12.442, 24.961]]}, "notes_on_the_results": {"warnings": ["By PET-MAD's energies of known phases, these two would react, by 0.32 eV an atom. This is their contact before any new phase has grown."]}, "run_times": ["search of a film's placings with PET-MAD (124 atoms): 65 s on 16 vCPUs (AMD EPYC).", "r²SCAN+rVV10 relaxation of a slab (124 atoms): 542 s on 60 vCPUs (AMD EPYC).", "r²SCAN+rVV10 relaxation of a slab, 4 runs (52 to 72 atoms): 29 to 452 s each on 16 vCPUs (AMD EPYC, Intel Xeon)."]}